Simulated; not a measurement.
{"formula": "Ba2GeSe2S2", "space_group": "P2_1/m", "property": "band gap under pressure", "method": {"name": "r²SCAN+rVV10, from cells of slightly less and more volume with the shape and atoms relaxed, at 0 K", "program": "dft", "known_error": "In our tests of r²SCAN on nine mostly stiff crystals without moments, the gap's dE/d ln V was on average 1.0 eV from the measured one and its dE/dP 7 meV per GPa, though a soft crystal's error per GPa can be many times that."}, "notes": ["The remaining notes are on the crystal's structure and ground state.", "The gap in r²SCAN+rVV10 is typically 20 to 30% too narrow, by our tests."], "caution": "Some of these results are doubtful; see the notes after them.", "structure": {"cell": {"a": 6.955, "b": 6.854, "c": 8.992, "beta": 108.91}, "sites": [["Ba", "2e", 0.211, 0.25, 0.0464], ["Ba", "2e", 0.2632, 0.25, 0.5682], ["Ge", "2e", 0.7918, 0.25, 0.208], ["Se", "2e", 0.592, 0.25, 0.3745], ["Se", "2e", 0.6297, 0.25, 0.9336], ["S", "4f", 0.0013, 0.0031, 0.734]], "relaxed_in": "r²SCAN+rVV10", "starting_structure": "a calculated one from the Open Quantum Materials Database"}, "values": {"gap_slope_with_pressure_meV_per_GPa": -10.6, "gap_slope_with_log_volume_eV": 0.36, "least_direct_gap_slope_with_log_volume_eV": 0.36, "hydrostatic_bulk_modulus_GPa": 33.7}, "ground_state": {"method": "r²SCAN+rVV10", "program": "dft", "energy_above_hull_meV_per_atom": 0, "band_gap_eV": 2.27, "magnetic_order": "none"}, "notes_on_the_results": {"notes": ["With 2% less and more volume (steps of 0.02 in ln V), and the shape and atoms relaxed, the pressure changes by +0.71 and −0.64 GPa, which is a bulk modulus of 33.7 GPa. Each 1% of volume changes a by 0.44%, b by 0.32% and c by 0.19%, and the angles too.", "The r²SCAN+rVV10 gap changes by −9 meV when squeezed and by +5 meV when stretched, so dE/d ln V is 0.36 eV and dE/dP is −10.6 meV per GPa. The two sides differ, so that slope is rough.", "The gap stays direct, so the least direct gap has nearly the same slope.", "A slope of under 1 eV in the volume is within the method's error, so even its sign is unsure."]}, "run_times": {"this_property": ["r²SCAN+rVV10 relaxation in a fixed cell, 7 runs (14 atoms, 96 k-points): from 11 s (1 step) to 30 s (5 steps) on 16 vCPUs (AMD EPYC), summing to 2.7 min.", "r²SCAN+rVV10 single point with band energies, 3 runs (14 atoms, 24 k-points): from 10 s (bands at 36 k-points) to 15 s (bands at 56 k-points) on 16 vCPUs (AMD EPYC), summing to 38 s.", "Together these used 53 vCPU-minutes."]}}